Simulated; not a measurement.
{"formula": "LaPdAl2", "space_group": "Cmcm", "property": "Bader charges", "method": {"name": "r²SCAN, with Bader's analysis of the density", "program": "our DFT code", "known_error": "In our tests on over 100 crystals, our DFT code's and VASP's mean charges of an element differed by 0.01 e in the median, and by about 0.3 e at most, in perchlorates, where our DFT code's match a calculation with all the electrons."}, "notes": ["A Bader charge is not an oxidation state: in a salt it's usually smaller, and in an alloy it also counts how the atoms share the space.", "Our own script averages the atoms' charges, and gives any maximum of the density on a bond between two like atoms of a non-metal or metalloid to those atoms.", "Electrons between the atoms, as in an electride, count as an atom's unless the density has a maximum there."], "structure": {"cell": {"a": 4.255, "b": 11.4, "c": 7.091}, "sites": [["La", "4c", 0, 0.0551, 0.25], ["Pd", "4c", 0, 0.7832, 0.25], ["Al", "8f", 0, 0.3299, 0.0579]], "relaxed_in": "r²SCAN", "starting_structure": "a calculated one from the Alexandria database"}, "values": {"mean_charges_e": {"La": 1.39, "Pd": -3.12, "Al": 0.87}, "mean_basin_volumes_Å3": {"La": 24.2, "Pd": 31.7, "Al": 15.1}}, "ground_state": {"method": "r²SCAN", "program": "our DFT code", "energy_above_hull_meV_per_atom": 5, "magnetic_order": "none"}, "run_times": {"this_property": ["Our DFT code, r²SCAN single point with Bader charges (8 atoms, 540 k-points): 29 s on 4 vCPUs (AMD EPYC)."]}}